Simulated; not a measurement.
{"formula": "BaYAgTe2Se", "space_group": "Cmcm", "property": "band gap", "method": {"name": "HSE06, without phonons or spin–orbit coupling, but for the values that name the coupling", "program": "dft", "known_error": "In our tests on 80 compounds of Cu or Ag, HSE06 missed the measured gap by 0.35 eV on average, and was usually too narrow."}, "notes": ["The change that spin–orbit coupling makes to the gap is from HSE06 made self-consistent with it.", "Coordinates of k are in the reciprocal axes of the conventional cell."], "values": {"band_gap_eV": 1.52, "gap_type": "indirect", "valence_top_at": "Γ", "conduction_bottom_at": "zone-boundary point k = (0, 1, 0)", "least_direct_gap_eV": 2.0, "least_direct_gap_at": "zone-boundary point k = (0, 1, 0)", "band_gap_with_spin_orbit_eV": 1.31, "least_direct_gap_with_spin_orbit_eV": 1.84}, "structure": {"cell": {"a": 4.451, "b": 14.774, "c": 10.949}, "sites": [["Ag", "4c", 0, 0.4733, 0.25], ["Ba", "4c", 0, 0.7381, 0.25], ["Y", "4a", 0, 0, 0], ["Te", "8f", 0, 0.3583, 0.0508], ["Se", "4c", 0, 0.0732, 0.25]], "relaxed_in": "r²SCAN+rVV10", "starting_structure": "a calculated one from the Open Quantum Materials Database"}, "ground_state": {"method": "r²SCAN+rVV10", "program": "dft", "energy_above_hull_meV_per_atom": 8, "band_gap_eV": 1.14, "band_gap_with_spin_orbit_eV": 0.97, "magnetic_order": "none"}, "run_times": {"this_property": ["HSE06 single point, 2 runs (12 atoms): 14 s (12 k-points) and 35 s (48 k-points) on 16 vCPUs (AMD EPYC).", "HSE06+SOC single point (12 atoms, 12 k-points): 63 s on 16 vCPUs (AMD EPYC).", "Together these used 30 vCPU-minutes."]}}